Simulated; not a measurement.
{"formula": "MnPt5", "space_group": "P-62m", "property": "electric field gradients and quadrupole couplings", "method": {"name": "r²SCAN", "program": "dft", "known_error": "These runs use the DFT code's usual PAW data, as the ground state did."}, "notes": ["The gradients are for atoms at rest. Vzz is the tensor's principal value of largest size. A coupling is the size of eQVzz/h, for the isotope's tabulated quadrupole moment Q (Stone, IAEA, INDC(NDS)-0833, 2021). A site's number counts its element's sites in the structure's order.", "Spin–orbit coupling is left out, which can move the gradients at and beside Pt. In our tests it moved some heavy elements' by next to nothing, and Bi's in Bi₂Se₃ by over half.", "The gradients are those of the magnetic state, whose order, uneven filling of the orbitals or slight distortion can give a site a gradient or an asymmetry that the structure's symmetry forbids. Where it makes a site's atoms differ, the largest is given. An NQR line leaves out the hyperfine field of that order, which would split it.", "The remaining notes are on the crystal's structure and ground state.", "r²SCAN can give a metal moments that are too large, or that the real one lacks, and can choose the wrong order."], "caution": "Some of these results are doubtful; see the notes after them.", "structure": {"cell": {"a": 4.799, "c": 4.578}, "sites": [["Mn", "1a", 0, 0, 0], ["Pt", "2c", "1/3", "2/3", 0], ["Pt", "3g", 0.337, 0, 0.5]], "relaxed_in": "r²SCAN", "starting_structure": "a calculated one from the Alexandria database"}, "values": {"sites": {"Mn": {"Vzz_1e21_V_per_m2": 0.6, "asymmetry": 0.64, "isotope": "55Mn", "quadrupole_coupling_size_MHz": 4.8, "highest_NQR_line_MHz": 1.35}, "Pt1": {"Vzz_1e21_V_per_m2": -2.89, "asymmetry": 0.79, "Vzz_axis": "at right angles to c"}, "Pt2": {"Vzz_1e21_V_per_m2": 5.11, "asymmetry": 0.57, "Vzz_axis": "at right angles to c (towards a neighbouring Pt)"}}}, "ground_state": {"method": "r²SCAN", "program": "dft", "energy_above_hull_meV_per_atom": 101, "magnetic_order": "antiferromagnetic"}, "notes_on_the_results": {"notes": ["At Pt1, a coarser mesh of k-points changes the gradient by 6%.", "At Pt2, a coarser mesh of k-points changes the gradient by 6%.", "By Löwdin's projections in the DFT code, Pt1's d orbitals hold 9.06 electrons, and dxy + dx²−y² − (dxz + dyz)/2 − dz² is −0.07, with z along the axis of Vzz; Pt2's d orbitals hold 8.99 electrons, and dxy + dx²−y² − (dxz + dyz)/2 − dz² is +0.10, with z along the axis of Vzz. These counts move charge from anions to cations, so they compare only between sites with like neighbours, and to about 0.03 electron. A positive imbalance makes Vzz more positive, but uneven p orbitals, which aren't counted, often outweigh it.", "The gradient at Pt1 and Pt2 is what is left of large parts that cancel.", "At Mn, a coarser mesh of k-points may change the gradient by up to a quarter, or by 0.04 × 10²¹ V/m² where it is small.", "We haven't compared a gradient at Pt1 and Pt2 with measurement, so the known error doesn't cover it.", "The remaining notes are on the crystal's structure and ground state.", "The crystal lies 101 meV per atom above another structure of this formula, one from Alexandria in space group Cmmm.", "In its magnetic order, a distortion strains the crystal by up to 0.3%, which is averaged out in the structure that is given."]}, "run_times": {"this_property": ["r²SCAN single point with electric field gradients (12 atoms, 980 k-points, spin-polarised): 1.9 min on 16 vCPUs (Intel Xeon).", "r²SCAN single point with electric field gradients on a coarser k-mesh as a check (12 atoms, 486 k-points, spin-polarised): 54 s on 16 vCPUs (Intel Xeon).", "r²SCAN single point (12 atoms, 550 k-points, spin-polarised): 49 s on 16 vCPUs (AMD EPYC).", "Together these used 57 vCPU-minutes."]}}